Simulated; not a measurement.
{"formula": "RbKSn2Bi2", "space_group": "P3m1", "property": "Mössbauer parameters", "of": {"nucleus": "119Sn"}, "method": {"name": "r²SCAN+rVV10", "program": "dft", "known_error": "In our tests its isomer shifts missed 27 measured ones by 0.12 mm/s on average, and its splittings were typically a quarter off, and too large for tin(II)."}, "notes": ["The parameters are for atoms at rest. Velocities are for the γ ray of 23.87 keV. The splitting has the sign of eQVzz, for the excited level's tabulated quadrupole moment Q of −132 mb (Stone, IAEA, INDC(NDS)-0833, 2021). A site's number counts its element's sites in the structure's order.", "The isomer shift is against CaSnO₃ or SnO₂, from the density at the nucleus by a straight line that is fitted to the measured shifts of 27 sites. How well it ranks similar crystals hasn't been tested.", "Spin–orbit coupling is left out, which can move the gradients at and beside Sn and Bi. In our tests it moved some heavy elements' by next to nothing, and Bi's in Bi₂Se₃ by over half.", "The remaining notes are on the crystal's structure and ground state.", "The ground state's two gaps alone don't show whether spin–orbit coupling has inverted the bands.", "Without spin–orbit coupling, the gap in r²SCAN+rVV10 of a compound of Pb, Bi or Po can be far wider than the real one, as it is in PbTe and Bi₂Te₃."], "values": {"sites": {"Sn1": {"isomer_shift_mm_per_s": 2.46, "quadrupole_splitting_mm_per_s": 1.06, "Vzz_1e21_V_per_m2": -12.8, "asymmetry": 0, "Vzz_axis": "along c"}, "Sn2": {"isomer_shift_mm_per_s": 2.47, "quadrupole_splitting_mm_per_s": 1.08, "Vzz_1e21_V_per_m2": -13.0, "asymmetry": 0, "Vzz_axis": "along c"}}, "mean_isomer_shift_mm_per_s": 2.46}, "structure": {"cell": {"a": 4.511, "c": 13.246}, "sites": [["Rb", "1a", 0, 0, 0], ["K", "1b", "1/3", "2/3", 0.4997], ["Sn", "1c", "2/3", "1/3", 0.3096], ["Sn", "1c", "2/3", "1/3", 0.7966], ["Bi", "1a", 0, 0, 0.6861], ["Bi", "1b", "1/3", "2/3", 0.1991]], "relaxed_in": "r²SCAN+rVV10", "starting_structure": "a calculated one from the Open Quantum Materials Database"}, "ground_state": {"method": "r²SCAN+rVV10", "program": "dft", "energy_above_hull_meV_per_atom": 0, "magnetic_order": "none"}, "notes_on_the_results": {"notes": ["By Löwdin's projections, Sn1's valence shell holds 1.65 s and 2.63 p electrons, of which the p orbital along the axis of Vzz holds 1.08 electrons, and the two across it 0.78 each on average; Sn2's valence shell holds 1.66 s and 2.63 p electrons, of which the p orbital along the axis of Vzz holds 1.08 electrons, and the two across it 0.78 each on average. These counts move charge from anions to cations, so they compare only between sites with like neighbours, and to about 0.03 electron. In our tests such counts followed large changes of a gradient, but not always those of about 10%. In a few test crystals an s electron was worth about +3.6 mm/s of shift, and a p electron −0.4."]}, "run_times": {"this_property": ["r²SCAN+rVV10 single point with electric field gradients (6 atoms, 192 k-points): 34 s on 4 vCPUs (Intel Xeon).", "r²SCAN+rVV10 single point (6 atoms, 192 k-points): 28 s on 4 vCPUs (Intel Xeon).", "Together these used 4.1 vCPU-minutes."]}}